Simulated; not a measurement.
{"formula": "Fr2TiF5", "space_group": "Pmmm", "property": "band gap", "method": {"name": "HSE06, without phonons or spin–orbit coupling, but for the values that name the coupling", "program": "dft", "known_error": "In our tests on 44 magnetic insulators of 3d metals, HSE06 missed the measured gap, mostly an edge of absorption, by 0.7 eV on average, and was usually too wide."}, "notes": ["Whether the gap is direct is judged in the zone of the magnetic cell, which is twice as large as the crystal's primitive cell and folds its bands.", "Excitations within a partly filled d shell can absorb light far below this gap.", "That is with the moments along c, and is only an estimate, since a magnet's band edges may be other states in the two methods.", "The remaining notes are on the crystal's structure and ground state.", "Nearly all the compounds of Fr from which the hull is built are copies of like elements' compounds, so a missing competing phase is likelier than usual.", "r²SCAN+U can choose the wrong magnetic order, or give one to a crystal that really has none.", "A U can give moments to a compound with one d electron that really has none, as it does the metal SrVO₃, and VO₂, whose ions really pair.", "With a U, an order of the d orbitals can distort a crystal far more than it really does."], "structure": {"cell": {"a": 4.125, "b": 6.693, "c": 6.857}, "sites": [["Fr", "1a", 0, 0, 0], ["Fr", "1g", 0, 0.5, 0.5], ["Ti", "1d", 0.5, 0, 0.5], ["F", "1c", 0, 0, 0.5], ["F", "4v", 0.5, 0.2019, 0.294]], "relaxed_in": "r²SCAN+U (U = 1.4 eV on Ti)", "starting_structure": "a guess, made by putting other elements into another crystal's structure, with its cell estimated from like compounds, by learned potentials and a fit to DFT's volumes"}, "values": {"band_gap_eV": 3.15, "gap_type": "indirect, but nearly direct", "least_direct_gap_eV": 3.17, "band_gap_with_spin_orbit_eV": 3.15, "sizes_of_the_largest_moments_within_atomic_spheres_μB": {"Ti": 0.71}}, "ground_state": {"method": "r²SCAN+U", "program": "dft", "energy_above_hull_meV_per_atom": 0, "band_gap_eV": 2.04, "band_gap_with_spin_orbit_eV": 2.04, "magnetic_order": "antiferromagnetic"}, "notes_on_the_results": {"notes": ["Spin–orbit coupling doesn't change the gap in r²SCAN+U on this structure, and so is taken not to change HSE06's.", "The remaining notes are on the crystal's structure and ground state.", "The crystal's relaxation began in space group P4/mmm with 8 atoms in the primitive cell, and didn't keep that symmetry."]}, "run_times": {"this_property": ["HSE06 single point with band energies (16 atoms, 16 k-points, bands at 3 k-points, spin-polarised): 51 s on 32 vCPUs (Intel Xeon)."]}}